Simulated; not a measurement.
{"formula": "FeIr2", "space_group": "Cm", "property": "altermagnetism and spin splitting", "method": {"name": "r²SCAN", "program": "dft", "known_error": "Its classing of a given order agreed with a second analysis for all 137 antiferromagnets in our tests, so it is as sure as the calculated order and structure."}, "notes": ["The values leave out spin–orbit coupling.", "The remaining notes are on the crystal's structure and ground state.", "r²SCAN puts the magnetic metals Cr, Fe and Co too low in energy beside many of their compounds, so one that has been made can seem unstable, most of all where that element is among its competing phases.", "r²SCAN can give a metal moments that are too large, or that the real one lacks, and can choose the wrong order."], "values": {"is_altermagnet": false, "largest_spin_moment_within_a_sphere_μB": 3.17}, "structure": {"cell": {"a": 9.772, "b": 2.71, "c": 6.382, "beta": 104.5}, "sites": [["Fe", "2a", 0, 0, 0], ["Fe", "2a", 0.3303, 0, 0.6766], ["Ir", "2a", 0.0527, 0, 0.6213], ["Ir", "2a", 0.3876, 0, 0.2829], ["Ir", "2a", 0.6657, 0, 0.3398], ["Ir", "2a", 0.7245, 0, 0.9485]], "relaxed_in": "r²SCAN", "starting_structure": "a calculated one from the Alexandria database"}, "ground_state": {"method": "r²SCAN", "program": "dft", "energy_above_hull_meV_per_atom": 36, "magnetic_order": "antiferromagnetic"}, "notes_on_the_results": {"notes": ["In the calculated order, spins are parallel out to 2.71 Å, and opposed in all of the Fe1–Fe2 pairs at 4.24 Å and in none at 4.67 Å. An element's sites are numbered as they come in the structure. The real crystal's pattern can be another.", "It isn't an altermagnet, since a translation takes one spin's atoms to the other's, which makes the two spins' bands the same at every k-point. None of the orders that were searched is one."]}}